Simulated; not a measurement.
{"material": "amorphous Sn₆₃In₃₇ oxide", "family": "amorphous oxide semiconductors", "design": {"base": "In", "second": "Sn", "second_percent": 63, "third": null, "third_percent": 0, "fourth": null, "fourth_percent": 0}, "nominal_atomic_percent": {"In": 13.14, "O": 64.48, "Sn": 22.38}, "method": "One cell of this glass, which learned potentials quenched from the melt and DFT then relaxed. One cell's values scatter about the glass's. Springs kept the hot anions from pairing. So fast a quench leaves more disorder than a real glass has, and the composition may really crystallise or unmix. VASP then calculated the cells in r²SCAN+rVV10 at one k-point, without spin. A cell counts as relaxed if no force is over 0.15 eV/Å. A learned potential proposes how the ions follow a strain or a field, and directions in which it slides are pinned. That can leave one cell's modulus a fifth too high. The moduli are Voigt's averages, an upper bound. Neighbours are counted within 1.32 times the cation's usual distance to its three nearest anions, and their means are over the cations. The mean bond length averages each kind of bond's median. The formation energy is from the elements' crystals and molecules, whose runs had their own cutoff and k-meshes, with no correction. The electrons' responses are plain r²SCAN's. The spectrum is of independent electrons on a finer mesh, with the empty bands raised by HSE06's shift. Tauc's line is fitted where α is 30,000 to 200,000 per cm, and no gap is given where it ends well below the cells' lowest transitions. The index is at 633 nm, from ε∞ in a finite field, with that spectrum's dispersion.", "check_against_measurements": {"summary": "Against measurements on dense films and bulk glasses of oxides and oxynitrides, this method's mean error, and its root-mean-square error in a change, were: density 1% low and 5% (45 cases); Young's modulus 18% low and 21% (29 cases); index 1% high and 3% (34 cases); dielectric constant κ 3% low and 37% (76 cases); Tauc gap 13% low and 23% (31 cases, and 1 with no value). Over amorphous materials of all sorts, they were 1% high and 2% for 50 bond lengths, and 1% high and 13% for 53 coordination numbers. No formation energy or thermal conductivity was compared.", "properties": {"density": {"bar": "met", "least_change_taken_as_resolved": "12%"}, "Young's modulus": {"bar": "missed, with an error in a change of 21% (23% among films), against a bar of 11% and 64% for predicting no change", "least_change_taken_as_resolved": "26%"}, "refractive index": {"bar": "missed, with an error in a change of 4.1% among films, against a bar of 3.5% and 19% for predicting no change", "least_change_taken_as_resolved": "7%"}, "dielectric constant κ": {"bar": "missed, with an error in a change of 37% (45% among films), against a bar of 15% and 90% for predicting no change", "least_change_taken_as_resolved": "57%"}, "mean bond length": {"bar": "missed, with an error in a change of 2.7% among films, against a bar of 2% and 22% for predicting no change", "least_change_taken_as_resolved": "4%"}, "mean coordination number": {"bar": "missed, with an error in a change of 13% (15% among films), against a bar of 10% and 69% for predicting no change", "least_change_taken_as_resolved": "17%"}}}, "atoms_in_the_cell": {"In": 14, "O": 67, "Sn": 23}, "density_g_per_cm3": 6.878, "youngs_modulus_gpa": 115.615, "mean_coordination": 6.027, "mean_bond_length_angstrom": 2.111, "formation_energy_ev_per_atom": -1.761, "bulk_modulus_gpa": 114.959, "shear_modulus_gpa": 43.387, "failures": [], "structure_from_the_learned_potential": {"cubic_cell_side_angstrom": 10.94, "positions_angstrom": {"In": [[3.708, 7.942, 0.649], [4.944, 0.7, 5.828], [0.78, 2.201, 9.019], [3.489, 1.324, 10.584], [4.753, 2.488, 2.452], [9.199, 4.593, 9.653], [6.647, 2.164, 10.386], [7.931, 6.006, 6.795], [3.366, 5.409, 3.335], [1.3, 2.003, 3.291], [7.161, 9.841, 0.626], [0.848, 6.162, 1.065], [2.492, 9.324, 5.307], [7.803, 0.57, 3.857]], "O": [[10.757, 7.972, 1.289], [4.672, 9.155, 2.121], [10.882, 1.765, 4.937], [10.456, 10.615, 1.665], [0.389, 5.282, 2.957], [7.575, 8.515, 2.324], [4.246, 10.242, 4.408], [7.746, 5.067, 2.841], [0.252, 4.193, 9.279], [5.113, 6.667, 2.668], [9.492, 7.258, 5.963], [8.627, 2.954, 10.896], [2.16, 3.766, 4.219], [1.086, 7.89, 4.36], [7.785, 0.543, 1.743], [7.043, 4.18, 6.084], [4.449, 2.684, 6.643], [0.4, 9.178, 9.565], [9.268, 9.972, 7.598], [5.046, 3.537, 9.568], [3.573, 10.219, 7.205], [4.74, 0.761, 1.293], [1.37, 2.733, 7.01], [8.466, 2.586, 3.378], [5.038, 7.977, 8.101], [10.065, 1.621, 7.594], [5.268, 4.23, 3.487], [10.288, 6.659, 8.989], [4.718, 6.271, 10.578], [3.893, 4.34, 1.329], [9.692, 4.497, 4.748], [5.561, 5.727, 7.536], [9.557, 7.218, 3.363], [6.881, 9.727, 4.495], [9.743, 5.428, 0.827], [3.689, 5.415, 5.459], [0.854, 5.263, 6.317], [10.706, 2.641, 1.954], [7.769, 7.628, 8.206], [0.983, 10.039, 6.614], [2.408, 2.992, 10.172], [7.184, 6.355, 0.422], [6.3, 3.23, 1.209], [3.996, 7.878, 5.216], [2.048, 9.32, 1.392], [5.121, 0.764, 9.538], [7.306, 5.086, 9.002], [2.047, 0.948, 1.254], [7.819, 0.342, 9.969], [1.978, 6.092, 10.249], [6.075, 1.754, 4.3], [8.69, 8.586, 10.722], [1.938, 0.399, 9.373], [6.242, 10.732, 7.289], [3.301, 1.532, 3.567], [1.572, 10.488, 3.725], [3.334, 9.23, 9.869], [6.83, 7.154, 5.033], [5.914, 8.807, 10.313], [2.979, 5.037, 8.032], [2.113, 7.581, 7.546], [8.416, 0.855, 5.86], [7.224, 2.418, 8.317], [2.571, 6.758, 1.996], [9.341, 4.501, 7.432], [10.608, 1.0, 10.356], [9.755, 9.886, 4.344]], "Sn": [[5.89, 3.765, 7.743], [9.417, 1.399, 0.925], [10.318, 0.127, 6.036], [10.859, 6.258, 4.751], [7.009, 3.65, 4.237], [8.372, 8.326, 4.552], [1.062, 5.845, 8.356], [3.353, 10.694, 2.505], [9.486, 8.467, 8.915], [5.983, 5.199, 1.588], [8.01, 0.638, 7.91], [0.904, 10.511, 0.155], [2.772, 3.816, 6.159], [8.804, 7.241, 1.352], [0.291, 9.118, 2.899], [1.992, 9.53, 8.349], [3.968, 6.768, 6.915], [5.033, 9.875, 8.735], [10.42, 3.312, 6.295], [6.317, 6.877, 9.427], [9.607, 4.201, 2.639], [3.478, 4.655, 10.232], [5.465, 8.324, 3.853]]}}, "structure_relaxed_by_dft": {"cubic_cell_side_angstrom": 10.931, "positions_angstrom": {"In": [[3.706, 7.929, 0.632], [4.962, 0.672, 5.803], [0.774, 2.208, 9.016], [3.498, 1.349, 10.562], [4.735, 2.495, 2.451], [9.183, 4.605, 9.647], [6.646, 2.167, 10.385], [7.894, 6.001, 6.745], [3.336, 5.404, 3.325], [1.295, 1.987, 3.296], [7.102, 9.846, 0.639], [0.841, 6.165, 1.059], [2.5, 9.303, 5.303], [7.809, 0.56, 3.85]], "O": [[10.747, 7.978, 1.292], [4.698, 9.15, 2.083], [10.869, 1.775, 4.943], [10.459, 10.62, 1.672], [0.396, 5.282, 2.956], [7.554, 8.529, 2.344], [4.257, 10.208, 4.377], [7.738, 5.063, 2.846], [0.248, 4.205, 9.243], [5.105, 6.666, 2.676], [9.499, 7.273, 5.977], [8.627, 2.959, 10.899], [2.146, 3.746, 4.211], [1.097, 7.882, 4.353], [7.785, 0.539, 1.744], [7.058, 4.12, 6.074], [4.448, 2.665, 6.621], [0.395, 9.187, 9.554], [9.257, 9.952, 7.582], [4.992, 3.48, 9.542], [3.578, 10.208, 7.182], [4.754, 0.767, 1.285], [1.361, 2.735, 7.01], [8.474, 2.577, 3.365], [5.044, 7.945, 8.094], [10.049, 1.624, 7.6], [5.255, 4.231, 3.496], [10.293, 6.671, 9.001], [4.722, 6.247, 10.569], [3.87, 4.337, 1.336], [9.678, 4.504, 4.745], [5.588, 5.706, 7.473], [9.543, 7.228, 3.37], [6.875, 9.719, 4.533], [9.729, 5.433, 0.826], [3.652, 5.412, 5.442], [0.838, 5.265, 6.321], [10.707, 2.64, 1.95], [7.776, 7.59, 8.211], [0.985, 10.045, 6.605], [2.371, 3.001, 10.201], [7.174, 6.383, 0.446], [6.288, 3.246, 1.204], [4.026, 7.871, 5.22], [2.051, 9.312, 1.386], [5.129, 0.731, 9.547], [7.246, 5.043, 9.065], [2.061, 0.95, 1.247], [7.827, 0.335, 9.968], [1.98, 6.102, 10.237], [6.07, 1.735, 4.277], [8.667, 8.6, 10.725], [1.954, 0.411, 9.351], [6.25, 10.707, 7.284], [3.304, 1.519, 3.575], [1.577, 10.482, 3.728], [3.328, 9.207, 9.842], [6.846, 7.127, 5.021], [5.907, 8.789, 10.293], [2.992, 5.04, 8.024], [2.115, 7.585, 7.525], [8.399, 0.862, 5.858], [7.217, 2.409, 8.319], [2.565, 6.769, 1.987], [9.295, 4.517, 7.436], [10.604, 0.998, 10.341], [9.754, 9.893, 4.342]], "Sn": [[5.884, 3.748, 7.735], [9.414, 1.394, 0.921], [10.308, 0.141, 6.039], [10.85, 6.26, 4.75], [7.002, 3.631, 4.219], [8.377, 8.333, 4.579], [1.068, 5.859, 8.346], [3.365, 10.682, 2.491], [9.47, 8.467, 8.92], [5.979, 5.21, 1.597], [8.008, 0.635, 7.912], [0.917, 10.509, 0.151], [2.775, 3.791, 6.143], [8.793, 7.258, 1.36], [0.296, 9.121, 2.899], [1.985, 9.532, 8.333], [3.974, 6.748, 6.903], [5.03, 9.85, 8.716], [10.4, 3.333, 6.305], [6.325, 6.866, 9.435], [9.603, 4.198, 2.63], [3.466, 4.648, 10.226], [5.481, 8.319, 3.833]]}}, "run_times": ["melt and quench on the learned potential PET-MAD-S 1.6 (with VASP's single points, to correct its pressure), 4 runs (96 to 104 atoms): 2,807 to 4,135 s each on 16 vCPUs (AMD EPYC).", "r²SCAN+rVV10 relaxation in VASP, 6 runs (96 to 104 atoms): 419 to 3,002 s each on 16 vCPUs (AMD EPYC, Intel Xeon).", "r²SCAN response to a field in VASP, 4 runs (96 to 104 atoms): 1,987 to 2,708 s each on 16 vCPUs (AMD EPYC).", "r²SCAN+rVV10 force constants in VASP, 4 runs (96 to 104 atoms): 687 to 927 s each on 16 vCPUs (AMD EPYC, Intel Xeon).", "r²SCAN+rVV10 elastic constants in VASP, 6 runs (96 to 104 atoms): 1,400 to 1,921 s each on 16 vCPUs (AMD EPYC, Intel Xeon).", "HSE06 levels in VASP, 4 runs (96 to 104 atoms): 196 to 335 s each on 16 vCPUs (AMD EPYC, Intel Xeon).", "r²SCAN optical spectrum in VASP, 4 runs (96 to 104 atoms): 1,036 to 2,075 s each on 16 vCPUs (AMD EPYC, Intel Xeon).", "melt and quench on the learned potential PET-MAD-S 1.6, 2 runs (104 atoms): 8,827 to 8,857 s each on 4 vCPUs (AMD EPYC)."]}